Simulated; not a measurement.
{"formula": "In3VO7", "space_group": "Cmcm", "property": "lattice thermal conductivity", "of": {"temperature_K": 300}, "method": {"name": "harmonic phonons by finite displacements in r²SCAN", "program": "Our DFT code for the forces and phonopy 4.13 for the interpolation, with our own scripts for the force constants and sums", "known_error": "In our tests of r²SCAN, 11 of 136 crystals with a measured structure had an imaginary mode, and in 7 crystals whose lowest mode was at 20i to 73i cm⁻¹, VASP's lay within 9 cm⁻¹ of it."}, "notes": ["Wavevectors q are in the reciprocal axes of the conventional cell.", "The remaining notes are on the crystal's structure and ground state.", "The gap in r²SCAN is typically 20 to 30% too narrow, by our tests."], "structure": {"cell": {"a": 10.263, "b": 7.384, "c": 6.953}, "sites": [["In", "4c", 0, 0.4403, 0.25], ["In", "8d", 0.25, 0.25, 0], ["V", "4c", 0, 0.9779, 0.25], ["O", "4a", 0, 0, 0], ["O", "8e", 0.3652, 0, 0], ["O", "8g", 0.1268, 0.1952, 0.25], ["O", "8g", 0.1326, 0.8257, 0.25]], "relaxed_in": "r²SCAN", "starting_structure": "a calculated one from the Alexandria database"}, "values": {"conductivity_W_per_m_K": null}, "ground_state": {"method": "r²SCAN", "program": "our DFT code", "energy_above_hull_meV_per_atom": 66, "magnetic_order": "none"}, "notes_on_the_results": {"notes": ["No conductivity was calculated, since the Boltzmann equation needs every phonon to be real.", "There are imaginary modes at 3 of the 6 wavevectors that were calculated. The lowest calculated mode is 273i cm⁻¹ at the zone-boundary point q = (1, 0, 0). It has 82% of its kinetic energy on V and 18% on O, and moves the atoms mostly along c. V moves furthest. So the crystal would distort at 0 K."]}, "run_times": {"this_property": ["Our DFT code, r²SCAN single point, 33 runs: from 48 s (22 atoms, 128 k-points) to 4.0 min (44 atoms, 64 k-points) on 4 vCPUs, summing to 75 min.", "Our DFT code, r²SCAN single point, 55 runs: from 13 s (22 atoms, 128 k-points) to 2.5 min (44 atoms, 64 k-points) on 16 vCPUs, summing to 39 min.", "Our DFT code, r²SCAN single point, 7 runs (44 atoms, 64 k-points): 4 s each on one H100 GPU, summing to 27 s.", "Our DFT code, r²SCAN DFPT permittivity and Born charges with their ground state (22 atoms, 60 k-points, further k-points of its own for the field's response): 4 s on one H100 GPU.", "phonopy, phonon spectrum and thermal properties from given force constants (22 atoms): 12 s on 4 vCPUs (Intel Xeon).", "phonopy, phonon density of states from given force constants (22 atoms): 3 s on 4 vCPUs (Intel Xeon).", "Together these used 15 vCPU-hours and 31 s of an H100."]}}